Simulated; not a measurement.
{"formula": "MgSnF6", "space_group": "R-3", "property": "elastic stiffness", "method": {"name": "r²SCAN, from the stresses under strains of about 1% with the atoms relaxed, at 0 K", "program": "dft", "known_error": "In our tests of r²SCAN on semiconductors and insulators without moments, the bulk modulus was typically 6% from the measured one (167 crystals), and the shear modulus 4%, mostly too high (57)."}, "notes": ["The constants are the independent ones, in Voigt's notation, with x along a and y in the plane of a and b.", "The first three moduli are a polycrystal's, as Hill's means of Reuss's and Voigt's bounds, and they give the sound speeds and the Debye temperature. The hydrostatic bulk modulus is a single crystal's, in the limit of zero pressure. The minimum conductivity is Cahill's estimate of what vibrations alone would carry in the same solid fully disordered, at high temperature, and isn't the crystal's.", "An elastically stable crystal can still have unstable vibrations.", "The values leave out spin–orbit coupling.", "The remaining notes are on the crystal's structure and ground state.", "The gap of a halide in r²SCAN is typically 25 to 35% too narrow, by our tests."], "caution": "Some of these results are doubtful; see the notes after them.", "values": {"bulk_modulus_GPa": 21.8, "shear_modulus_GPa": 30.9, "young_modulus_GPa": 63.0, "poisson_ratio": 0.02, "elastically_stable": true, "elastic_constants_GPa": {"C11": 53.6, "C12": -19.6, "C13": 21.6, "C33": 88.2, "C44": 47.8, "C14": -21.6, "C15": 0.1}, "density_g_per_cm3": 3.99, "hydrostatic_bulk_modulus_GPa": 16.7, "bulk_modulus_bounds_GPa": [16.7, 27.0], "shear_modulus_bounds_GPa": [23.9, 37.9], "universal_anisotropy_index": 3.5, "bulk_over_shear_modulus": 0.71, "young_moduli_along_x_y_z_GPa": [32.6, 32.6, 60.8], "linear_compressibilities_along_x_y_z_per_TPa": [32.2, 32.2, -4.45], "longitudinal_sound_speed_km_per_s": 3.98, "transverse_sound_speed_km_per_s": 2.78, "mean_sound_speed_km_per_s": 3.02, "debye_temperature_K": 379, "minimum_lattice_thermal_conductivity_W_per_m_K": 0.94}, "structure": {"cell": {"a": 5.194, "c": 13.744}, "sites": [["Mg", "3a", 0, 0, 0], ["Sn", "3b", 0, 0, 0.5], ["F", "18f", -0.0006, 0.3875, 0.7503]], "relaxed_in": "r²SCAN", "starting_structure": "a calculated one from the Materials Project"}, "ground_state": {"method": "r²SCAN", "program": "dft", "energy_above_hull_meV_per_atom": 0, "magnetic_order": "none"}, "notes_on_the_results": {"notes": ["The crystal is so anisotropic that its polycrystal's moduli are only a rough guide.", "The remaining notes are on the crystal's structure and ground state.", "Learned potentials relaxed some other structures of this formula and put them higher, and DFT didn't calculate them, so one may still be lower."]}, "run_times": {"this_property": ["r²SCAN relaxation in a fixed cell for the elastic constants, 4 runs (8 atoms, 6×6×6 k-mesh, 4 steps): 10 to 12 s each on 16 vCPUs (AMD EPYC), summing to 43 s.", "r²SCAN relaxation in a fixed cell for the elastic constants (8 atoms, 6×6×6 k-mesh, 2 steps): 10 s on 4 vCPUs (AMD EPYC).", "Together these used 12 vCPU-minutes."]}}